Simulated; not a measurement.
{"formula": "Li2MoO4", "space_group": "R-3", "property": "the electronic and static permittivities, Born charges and optical vibrations at Γ", "method": {"name": "a repeat of the dielectric response, starting from the crystal as relaxed in r²SCAN", "program": "VASP 6.6.1", "run_in": "r²SCAN", "the_first_calculation_was_run_in": "r²SCAN", "as_run": ["VASP calculated the response to a field from finite fields, and the vibrations at Γ from displacements in r²SCAN, for the crystal as our DFT code relaxed it."], "by_quantity": ["birefringence: r²SCAN, of the electrons alone, at long wavelengths; in size", "refractive index: r²SCAN, of the electrons alone, at long wavelengths"], "the_first_calculation_in_general": "Perturbation theory gives the electronic permittivity and, except in most magnets, the Born charges. Where it can't take the ground state's functional, another stands in. Harmonic vibrations give the ions' part. Against measurements, r²SCAN's electronic permittivity was typically 5% off (HSE06's 2%), at worst 31% high or 66% low, and the top frequency 3%. Across 120 crystals, r²SCAN's static permittivity was typically 4% off below 20, and 21% above. Our DFT code gives the electrons' response and force constants. A repeat uses VASP. Our own scripts take slopes where runs give only forces or Berry phases, impose symmetry and sum rules, find the modes, and apply Gonze and Lee's formulas.", "caveats": ["VASP's response to a field is on a fixed k-mesh, and unlike our DFT code's has no test of its own error."]}, "notes": ["VASP calculated the response to a field from finite fields, and the vibrations at Γ from displacements in r²SCAN, for the crystal as our DFT code relaxed it.", "VASP's response to a field is on a fixed k-mesh, and unlike our DFT code's has no test of its own error. We set its finite fields up to 2.5 times as strong as those from which VASP warns of tunnelling."], "structure": {"cell": {"a": 14.309, "c": 9.535}, "sites": [["Li", "18f", 0.0191, 0.2116, 0.4138], ["Li", "18f", 0.0231, 0.2139, 0.0849], ["Mo", "18f", 0.0194, 0.215, 0.7493], ["O", "18f", 0.0014, 0.3282, 0.7482], ["O", "18f", 0.0876, 0.2138, 0.5952], ["O", "18f", 0.0896, 0.2152, 0.9028], ["O", "18f", 0.0985, 0.2086, 0.2498]], "relaxed_in": "r²SCAN", "starting_structure": "a measured one from the Crystallography Open Database"}, "values": {"electronic_permittivity": 2.78, "static_permittivity": 5.1, "refractive_index": 1.668, "birefringence": 0.003, "lowest_optical_vibration_at_Γ_in_cm⁻¹": 57, "highest_vibration_at_Γ_without_the_longitudinal_shift_in_cm⁻¹": 930, "highest_vibration_at_Γ_with_the_longitudinal_shift_in_cm⁻¹": 941}, "notes_on_the_results": {"notes": ["Electronic permittivity ε∞, with the ions held: 2.78 in the plane of a and b and 2.79 along c, with a mean of 2.78. Well below the gap and above the vibrations, the mean gives a refractive index of 1.668, and the birefringence is 0.003, with the higher index for a field along c.", "Born charges in e, as means over directions, with their range over an element's sites: Li +1.15 to +1.17, Mo +3.66, O −1.51 to −1.46.", "Static permittivity, with the ions free and the cell held: 5.06 in the plane of a and b and 5.27 along c, with a mean of 5.13. Of the 2.35 that the ions add to the mean, 0.44 comes from the vibration at 451 cm⁻¹ (kinetic energy 63% Li and 36% O) and 0.38 from that at 836 cm⁻¹ (80% O and 20% Mo). The lowest vibration that adds 0.1 or more is at 309 cm⁻¹ (65% O and 25% Li), and adds 0.15. The polar vibrations' mean frequency, weighted by what each adds and taken over inverse squares, is 408 cm⁻¹. That leaves out those under 150 cm⁻¹, which together add only 0.10.", "Optical vibrations at Γ, without the longitudinal shift, run from 57 to 930 cm⁻¹, and number 123. The lowest one's kinetic energy is 50% Mo and 46% O, and the highest one's 97% O. With the field that a long polar wave brings, the highest frequency in any direction is 941 cm⁻¹, and that vibration's kinetic energy is 81% O and 16% Mo."]}, "run_times": {"this_calculation": ["VASP, r²SCAN finite-field permittivity and Born charges with their ground state (42 atoms, 3×3×3 k-mesh): 4.3 h on 16 vCPUs (AMD EPYC).", "VASP, r²SCAN forces in one displaced cell for Γ phonons, 42 runs (42 atoms, 3×3×3 k-mesh): 6.8 to 19 min each on 16 vCPUs, summing to 7.8 h.", "Together these used 193 vCPU-hours."]}}